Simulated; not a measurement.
{"formula": "Ba3LaSe4", "space_group": "Cmmm", "property": "plasma frequency and Fermi velocity", "method": {"name": "r²SCAN+rVV10", "program": "The DFT code and BoltzTraP2 26.3.1", "known_error": "In our tests on 28 metals, its plasma frequencies missed the measured ones by 13% in the median and were mostly too high, most of all in the magnets Fe and FeSn, at 1.7 and 2.6 times the measured."}, "notes": ["BoltzTraP2 interpolated the bands from 904 irreducible k-points. The sums over the Fermi surface are at 300 K, without spin–orbit coupling. The plasma frequency is Drude's, unscreened. All electrons are taken to have one mean free path λ, which isn't calculated. Correlations that make electrons heavier are left out."], "structure": {"cell": {"a": 9.162, "b": 12.898, "c": 4.54}, "sites": [["Ba", "2a", 0, 0, 0], ["Ba", "4f", 0.25, 0.25, 0.5], ["La", "2b", 0.5, 0, 0], ["Se", "4h", 0.2671, 0, 0.5], ["Se", "4i", 0, 0.2605, 0]], "relaxed_in": "r²SCAN+rVV10", "starting_structure": "a calculated one from the Alexandria database"}, "values": {"plasma_frequency_eV": 2.92, "rms_fermi_velocity_1e5_m_per_s": 6.15, "resistivity_times_mean_free_path_1e-16_ohm_m2": 35.6, "lowest_plasma_frequency_eV": 2.77, "highest_plasma_frequency_eV": 3.0, "resistivity_times_mean_free_path_along_best_axis_1e-16_ohm_m2": 33.3, "resistivity_times_mean_free_path_along_worst_axis_1e-16_ohm_m2": 40.6}, "ground_state": {"method": "r²SCAN+rVV10", "program": "dft", "energy_above_hull_meV_per_atom": 32, "magnetic_order": "none"}, "notes_on_the_results": {"notes": ["The plasma frequency is 3.00 eV along a, 2.98 along c and 2.77 along b, with a root mean square of 2.92. On their own k-mesh, these sums have 0.29 states per eV and atom at the Fermi level.", "The resistivity times λ is 33.3 × 10⁻¹⁶ Ω m² along a, 33.8 along c and 40.6 along b, with a harmonic mean of 35.6."]}, "run_times": {"this_property": ["r²SCAN+rVV10 single point with band energies, 7 runs (8 atoms, 180 k-points): from 8 s (bands at 54 k-points) to 38 s (bands at 904 k-points) on 16 vCPUs (AMD EPYC), summing to 2.2 min.", "BoltzTraP2, band interpolation and Boltzmann transport, 4 runs (8 atoms, 3 bands): from 2 s (144 irreducible k-points) to 4 s (904 irreducible k-points) on 4 vCPUs (AMD EPYC), summing to 11 s.", "Together these used 36 vCPU-minutes."]}}